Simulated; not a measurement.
{"formula": "MgHg4Te5", "space_group": "I-4m2", "property": "piezoelectric response", "method": {"name": "r²SCAN+rVV10, from the Berry phases and stresses of strained cells, the Born charges and the vibrations at Γ, at 0 K, with the response to a field in r²SCAN", "program": "dft", "known_error": "In our tests of r²SCAN on three crystals like wurtzite, d₃₃ was 2 to 20% from the measured one, and a soft crystal's coefficients, or those whose electrons' and atoms' parts largely cancel, can be much further off."}, "notes": ["The coefficients are the independent ones of one domain, in Voigt's notation, with x along a and y in the plane of a and b. e is for a held strain, and d for a free crystal.", "The values leave out spin–orbit coupling.", "The remaining notes are on the crystal's structure and ground state.", "With spin–orbit coupling a gap in r²SCAN+rVV10 is usually too narrow, so it needn't be nearer the real one than the gap without."], "caution": "Some of these results are doubtful; see the notes after them.", "values": {"largest_longitudinal_e_C_per_m2": null, "largest_longitudinal_d_pC_per_N": null, "largest_shear_d_pC_per_N": null, "size_of_hydrostatic_d_pC_per_N": null, "largest_longitudinal_g_mV_m_per_N": null, "largest_thickness_coupling_k2_percent": null, "largest_shear_thickness_coupling_k2_percent": null, "largest_clamped_film_e31f_C_per_m2": null, "largest_harvesting_figure_GPa": null, "e_C_per_m2": null, "d_pC_per_N": null}, "structure": {"cell": {"a": 4.612, "c": 32.401}, "sites": [["Mg", "2a", 0, 0, 0], ["Hg", "4e", 0, 0, 0.1996], ["Hg", "4e", 0, 0, 0.401], ["Te", "2c", 0, 0.5, 0.25], ["Te", "4f", 0, 0.5, 0.0481], ["Te", "4f", 0, 0.5, 0.6493]], "relaxed_in": "r²SCAN+rVV10", "starting_structure": "a calculated one from the Materials Project"}, "ground_state": {"method": "r²SCAN+rVV10", "program": "dft", "energy_above_hull_meV_per_atom": 7, "magnetic_order": "none"}, "notes_on_the_results": {"notes": ["The numbers that follow are only as calculated, and are too unsure to count as results. In r²SCAN+rVV10 the least direct gap is only 0.10 eV, under our limit of 0.3 eV, below which the response to a field may not be converged.", "Piezoelectric stress coefficients, with x along a and y in the plane of a and b: e₁₅ = −0.11 and e₃₁ = −0.10 C/m². Strain coefficients, for a free crystal, as calculated but too unsure to count: d₁₅ = −5.9 and d₃₁ = −2.7 pC/N.", "Elastic constants, with the atoms free and no field: C₁₁ = 64.5, C₁₂ = 25.7, C₁₃ = 37.2, C₃₃ = 51.1, C₄₄ = 18.7 and C₆₆ = 7.5 GPa.", "The longitudinal e is largest in size along (x, y, z) = (0.82, 0.00, 0.58), at −0.12 C/m². Of that, +0.98 comes from the electrons with the atoms held, and −1.10 from the atoms' shifts, to which the vibration at 109 cm⁻¹ (66% Te and 34% Hg, by kinetic energy) gives −0.58.", "A plate's most nearly longitudinal thickness vibration has a coupling k² of up to 0.1%, with the plate's normal along (x, y, z) = (0.80, 0.00, 0.60). Along it, the static permittivity with the cell held is 19.7, and the stiffness against stretching is 67 GPa. A shear thickness vibration's k² is up to 0.4%, with the normal along (x, y, z) = (0.48, 0.48, 0.73). Its motion is along (x, y, z) = (0.71, −0.71, 0.00), with an e of 0.11 C/m² in size and a stiffness at zero field of 19.0 GPa. The static permittivity along that normal is 19.0.", "In a film that its substrate holds in the plane, the transverse coefficient e₃₁,f, which is the charge on its faces for a stretch in the plane, is up to 0.12 C/m² in size, with the film's normal along (x, y, z) = (0.81, 0.00, 0.58). With that normal, e₃₁,f is +0.12 C/m² for any stretch in the plane. Of the +0.12, −0.93 comes from the electrons with the atoms held, and +1.05 from the atoms' shifts, to which the vibration at 109 cm⁻¹ (66% Te and 34% Hg, by kinetic energy) gives +0.74. The harvesting figure e₃₁,f²/ε is up to 0.1 GPa, with the normal along (x, y, z) = (0.81, 0.00, 0.59), where the film's relative permittivity is 19.8.", "In size, the largest longitudinal d is 3.3 pC/N, along (x, y, z) = (0.82, 0.00, 0.58). The largest voltage coefficient g of a plate with electrodes on its faces, which is d over the free crystal's permittivity, both along its normal, is 18.8 mV m/N, along (x, y, z) = (0.80, 0.00, 0.60). The largest shear coefficient of any cut is 5.9 pC/N in size, with the field along a, and the shear in a plane that contains the field. The crystal isn't polar, so an equal pressure on all sides gives no polarisation.", "The electrons' and the atoms' parts largely cancel, so e and the figures that follow from it are rough.", "The remaining notes are on the crystal's structure and ground state.", "In r²SCAN+rVV10, a gap as narrow as this crystal's is often half the real one, or less."]}, "run_times": {"this_property": ["r²SCAN+rVV10 finite-difference Γ-point phonons with their ground state (10 atoms, 128 k-points): 1.9 min on 16 vCPUs (AMD EPYC).", "r²SCAN DFPT permittivity and Born charges with their ground state (10 atoms, 128 k-points, 968-point k-mesh for the density and further k-points of its own for the field's response): 1.8 min on 16 vCPUs (AMD EPYC).", "r²SCAN+rVV10 single point with Berry-phase polarisation, 5 runs (10 atoms, 10×10×10 k-mesh): 3.7 to 7.6 min each on 16 vCPUs (AMD EPYC), summing to 27 min.", "Together these used 8.3 vCPU-hours."]}}